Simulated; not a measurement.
{"series": "O on the dangling bonds in a stack of SiO₂ on Si₃N₄", "what_changes": "the site", "about": "These values are gathered from the members' own records, and the series may have further members that aren't given here. A pair of members is compared in the methods that have both. The methods disagree on it if two put it in opposite orders, each by more than any stated margin, and it's otherwise too close to tell if one is within that margin. Signs are counted likewise. A percentage is null where the mean size is within the margin. Agreement between methods doesn't show that they're right.", "quantities": [{"quantity": "the binding energy against the free atoms or radicals, in eV, with the Fermi level at mid-gap in amorphous Si₃N₄", "methods_and_checks": ["Plane-wave PAW DFT, with waves that fade out about a cutoff of 510 eV and end at 561, the one k-point (¼, ¼, ¼) and 0.01 eV of Gaussian smearing. The meta-GGA r²SCAN and the screened hybrid HSE06 each relaxed all the atoms, at a fixed lattice. The learned potential PET-MAD proposed the forms. Each defect is in its lowest held charge, and a group such as OH is whole unless a note says otherwise. A layer's band edges are calculated apart, in the same functional on a k-mesh, and lined up by the potential at its inner atoms. They are the bulk material's, and lack a thin layer's confinement, though a monolayer's are those of the lone sheet. A crystal's have r²SCAN's shift from spin–orbit coupling, which nothing else has, and a glass's lie in the tails of its bands. Against 10 measured activation energies of H₂'s reaction with dangling bonds and of the H's loss, with zero-point terms, HSE06 was 0.35 eV off on average (16% of their size). That missed our marks, but beat predicting no change between like cases. The others' mean misses were: HISS 0.36 eV (17%), r²SCAN 0.39 eV (18%). At the Si and Ge of a channel, its barriers counted from H₂ in the gas were on average 0.33 eV too low (21%), and its energies to free an H atom 0.48 eV too high (18%). Some of the measured barriers count from H₂ dissolved in the oxide, which could move that first error by 0.1 eV (6%) either way. Those are all in Si, SiGe, SiC or SiO₂, and no other material's, passivant's or step's energy was checked. r²SCAN's anharmonic X–H stretches were on average 2.6% from 12 measured ones, some of them on free surfaces. That failed our check, as it did no better between like cases than predicting no change. Against 10 measured levels of dangling bonds at Si and SiC under SiO₂, HSE06 was 0.58 eV off on average (28% of the gap). That failed our check, as it did no better between like cases than predicting no change. On Si its +1/0 levels were on average 0.31 eV too low (28%), and its 0/−1 levels 0.13 eV too high (12%). On SiC those of a C adatom over a second-layer C, which may not be the measured centre, were 2.01 eV too high (62%). Against 46 measured levels of main-group defects in bulk crystals, placed in the middle of such stacks' channels, HSE06 gave a value for 43, and was 0.13 eV off on average (7% of the gap). That missed our marks, but beat predicting no change between like cases. Against 24 measured levels of transition metals placed likewise, HSE06 was 0.18 eV off on average (13% of the gap). That passed our check. Against 9 measured levels in insulators, which are less surely assigned, HSE06 gave a value for 7, and was 0.54 eV off on average (8% of the insulator's calculated gap), mostly too low. That missed our marks, but beat predicting no change between like cases. Against 36 measured valence offsets at insulators, HSE06 was 0.73 eV off on average (36% of their size), mostly too low. That missed our marks, but beat predicting no change between like cases. HSE06's isotropic hyperfine couplings were a median of 22% from 9 measured ones. That missed our marks, but beat predicting no change between like cases. For SiO₂ on Si₃N₄, the HSE06 barrier for holes from amorphous Si₃N₄ into amorphous SiO₂, as a mean over its interfaces, is 0.28 eV (11%) under one laboratory's measurement. At the nitride's K centre (a dangling bond on Si with three N behind it), HSE06 had the neutral's spin on that Si, as measured, at 6 of 6 sites, and the measured negative U at 2 of 6 sites (with no value at 1). The mean of its two levels was 1.22 eV too low (27% of the gap). This is no independent check. "], "members": [{"member": "a dangling bond on Si, backed by three N, at H95, 2.0 Å into the amorphous Si₃N₄ from interface 1, Si₃N₄ under SiO₂", "note": "At mid-gap HSE06 has the charge 0 when bare, and −1 with the passivant. The stack was built round an H atom at this site, so a larger passivant may have less room than one that was there as the insulator grew. With the passivant: In charge −1 the atoms ended in different forms in HSE06 and r²SCAN, so part of their difference is one of structure. With the passivant: In HSE06's charge 0 and −1 one of the stack's own H atoms has left its bond (N88–H89), which makes another defect. Its energy and levels include that reaction.", "HSE06": 6.67, "HISS": 6.56, "r²SCAN": 7.1}, {"member": "a dangling bond on Si, backed by two N and one O, at H93, 0.7 Å into the amorphous Si₃N₄ from interface 2, Si₃N₄ under SiO₂", "note": "At mid-gap HSE06 has the charge 0 when bare, and −1 with the passivant. The stack was built round an H atom at this site, so a larger passivant may have less room than one that was there as the insulator grew. In HSE06 the passivant isn't only a cap, as it also bonds to other atoms: in charge −1, Si187. Such a charge's energies aren't those of one bond. ", "HSE06": 6.97, "HISS": 7.04, "r²SCAN": 7.31}], "agreement": {"margin": 0.05, "all methods": {"on_each_member's_sign": {"agree": 2, "disagree": 0}, "on_each_pair's_order": {"agree": 1, "disagree": 0}}, "HISS against HSE06": {"on_each_member's_sign": {"agree": 2, "disagree": 0}, "on_each_pair's_order": {"agree": 1, "disagree": 0}, "mean_difference": -0.02, "mean_absolute_difference_as_percent_of_the_mean_size": 1.3, "mean_absolute_difference_in_changes_between_members_as_percent_of_their_mean_size": 60.0}, "r²SCAN against HSE06": {"on_each_member's_sign": {"agree": 2, "disagree": 0}, "on_each_pair's_order": {"agree": 1, "disagree": 0}, "mean_difference": 0.385, "mean_absolute_difference_as_percent_of_the_mean_size": 5.6, "mean_absolute_difference_in_changes_between_members_as_percent_of_their_mean_size": 30.0}}}, {"quantity": "the energy that passivation takes up, in eV, with atoms exchanged with their elements and the Fermi level at mid-gap in amorphous Si₃N₄", "methods_and_checks": ["Plane-wave PAW DFT, with waves that fade out about a cutoff of 510 eV and end at 561, the one k-point (¼, ¼, ¼) and 0.01 eV of Gaussian smearing. The meta-GGA r²SCAN and the screened hybrid HSE06 each relaxed all the atoms, at a fixed lattice. The learned potential PET-MAD proposed the forms. Each defect is in its lowest held charge, and a group such as OH is whole unless a note says otherwise. A layer's band edges are calculated apart, in the same functional on a k-mesh, and lined up by the potential at its inner atoms. They are the bulk material's, and lack a thin layer's confinement, though a monolayer's are those of the lone sheet. A crystal's have r²SCAN's shift from spin–orbit coupling, which nothing else has, and a glass's lie in the tails of its bands. Against 10 measured activation energies of H₂'s reaction with dangling bonds and of the H's loss, with zero-point terms, HSE06 was 0.35 eV off on average (16% of their size). That missed our marks, but beat predicting no change between like cases. The others' mean misses were: HISS 0.36 eV (17%), r²SCAN 0.39 eV (18%). At the Si and Ge of a channel, its barriers counted from H₂ in the gas were on average 0.33 eV too low (21%), and its energies to free an H atom 0.48 eV too high (18%). Some of the measured barriers count from H₂ dissolved in the oxide, which could move that first error by 0.1 eV (6%) either way. Those are all in Si, SiGe, SiC or SiO₂, and no other material's, passivant's or step's energy was checked. r²SCAN's anharmonic X–H stretches were on average 2.6% from 12 measured ones, some of them on free surfaces. That failed our check, as it did no better between like cases than predicting no change. Against 10 measured levels of dangling bonds at Si and SiC under SiO₂, HSE06 was 0.58 eV off on average (28% of the gap). That failed our check, as it did no better between like cases than predicting no change. On Si its +1/0 levels were on average 0.31 eV too low (28%), and its 0/−1 levels 0.13 eV too high (12%). On SiC those of a C adatom over a second-layer C, which may not be the measured centre, were 2.01 eV too high (62%). Against 46 measured levels of main-group defects in bulk crystals, placed in the middle of such stacks' channels, HSE06 gave a value for 43, and was 0.13 eV off on average (7% of the gap). That missed our marks, but beat predicting no change between like cases. Against 24 measured levels of transition metals placed likewise, HSE06 was 0.18 eV off on average (13% of the gap). That passed our check. Against 9 measured levels in insulators, which are less surely assigned, HSE06 gave a value for 7, and was 0.54 eV off on average (8% of the insulator's calculated gap), mostly too low. That missed our marks, but beat predicting no change between like cases. Against 36 measured valence offsets at insulators, HSE06 was 0.73 eV off on average (36% of their size), mostly too low. That missed our marks, but beat predicting no change between like cases. HSE06's isotropic hyperfine couplings were a median of 22% from 9 measured ones. That missed our marks, but beat predicting no change between like cases. For SiO₂ on Si₃N₄, the HSE06 barrier for holes from amorphous Si₃N₄ into amorphous SiO₂, as a mean over its interfaces, is 0.28 eV (11%) under one laboratory's measurement. At the nitride's K centre (a dangling bond on Si with three N behind it), HSE06 had the neutral's spin on that Si, as measured, at 6 of 6 sites, and the measured negative U at 2 of 6 sites (with no value at 1). The mean of its two levels was 1.22 eV too low (27% of the gap). This is no independent check. "], "members": [{"member": "a dangling bond on Si, backed by three N, at H95, 2.0 Å into the amorphous Si₃N₄ from interface 1, Si₃N₄ under SiO₂", "note": "At mid-gap HSE06 has the charge 0 when bare, and −1 with the passivant. The stack was built round an H atom at this site, so a larger passivant may have less room than one that was there as the insulator grew. With the passivant: In charge −1 the atoms ended in different forms in HSE06 and r²SCAN, so part of their difference is one of structure. With the passivant: In HSE06's charge 0 and −1 one of the stack's own H atoms has left its bond (N88–H89), which makes another defect. Its energy and levels include that reaction.", "HSE06": -3.96, "HISS": -4.03, "r²SCAN": -4.28}, {"member": "a dangling bond on Si, backed by two N and one O, at H93, 0.7 Å into the amorphous Si₃N₄ from interface 2, Si₃N₄ under SiO₂", "note": "At mid-gap HSE06 has the charge 0 when bare, and −1 with the passivant. The stack was built round an H atom at this site, so a larger passivant may have less room than one that was there as the insulator grew. In HSE06 the passivant isn't only a cap, as it also bonds to other atoms: in charge −1, Si187. Such a charge's energies aren't those of one bond. ", "HSE06": -4.26, "HISS": -4.51, "r²SCAN": -4.49}], "agreement": {"margin": 0.05, "all methods": {"on_each_member's_sign": {"agree": 2, "disagree": 0}, "on_each_pair's_order": {"agree": 1, "disagree": 0}}, "HISS against HSE06": {"on_each_member's_sign": {"agree": 2, "disagree": 0}, "on_each_pair's_order": {"agree": 1, "disagree": 0}, "mean_difference": -0.16, "mean_absolute_difference_as_percent_of_the_mean_size": 3.9, "mean_absolute_difference_in_changes_between_members_as_percent_of_their_mean_size": 60.0}, "r²SCAN against HSE06": {"on_each_member's_sign": {"agree": 2, "disagree": 0}, "on_each_pair's_order": {"agree": 1, "disagree": 0}, "mean_difference": -0.275, "mean_absolute_difference_as_percent_of_the_mean_size": 6.7, "mean_absolute_difference_in_changes_between_members_as_percent_of_their_mean_size": 30.0}}}, {"quantity": "the level 0/−1 with the passivant, in eV over the valence edge of amorphous Si₃N₄"}]}